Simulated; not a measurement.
{"formula": "NaY2RuO6", "space_group": "P2_1/c", "property": "Mössbauer parameters", "of": {"nucleus": "99Ru"}, "method": {"name": "r²SCAN", "program": "dft", "known_error": "In our tests its isomer shifts missed 11 measured ones by 0.06 mm/s on average, of a range of 1.9."}, "notes": ["The parameters are for atoms at rest. Velocities are for the γ ray of 89.4 keV. The coupling is eQVzz, for the excited level's tabulated quadrupole moment Q of +231 mb (Stone, IAEA, INDC(NDS)-0833, 2021).", "The hyperfine field rests on the calculated magnetic order, leaves out its orbital and dipolar parts, which can be as large, and isn't given as a value. In our tests on two oxides, with parallel spins, it was 0.9 and 2.9 times the measured one.", "The isomer shift is against Ru metal, from the density at the nucleus by a straight line that is fitted to the measured shifts of 11 sites. Four of those are complex ions, which we calculated in salts of our own choice. We haven't compared this nucleus's calculated couplings with measured ones.", "The gradients are those of the magnetic state, whose order, uneven filling of the orbitals or slight distortion can give a site a gradient or an asymmetry that the structure's symmetry forbids.", "The gradient at Ru depends on how its open d shell is filled, which spin–orbit coupling, left out here, can change. In our tests on four salts of Fe with nearly degenerate d orbitals, the splittings were mostly 1.6 to 3 times too large.", "Where the asymmetry is near 1, the signs and Vzz's axis say little.", "The remaining notes are on the crystal's structure and ground state.", "r²SCAN can choose the wrong magnetic order, or give one to a crystal that really has none."], "caution": "The crystal's structure or ground state is in some doubt; see the notes after the results.", "structure": {"cell": {"a": 5.364, "b": 5.777, "c": 9.367, "beta": 123.29}, "sites": [["Na", "2a", 0, 0, 0], ["Y", "4e", 0.217, 0.0729, 0.7419], ["Ru", "2d", 0.5, 0, 0.5], ["O", "4e", 0.1484, 0.1726, 0.4452], ["O", "4e", 0.2543, 0.718, 0.4161], ["O", "4e", 0.4105, 0.0681, 0.2719]], "relaxed_in": "r²SCAN", "starting_structure": "a calculated one from the Open Quantum Materials Database"}, "values": {"sites": {"Ru": {"isomer_shift_mm_per_s": 0.09, "quadrupole_coupling_mm_per_s": 0.18, "Vzz_1e21_V_per_m2": 2.39, "asymmetry": 0.99, "contact_hyperfine_field_T": null}}}, "ground_state": {"method": "r²SCAN", "program": "dft", "energy_above_hull_meV_per_atom": 12, "magnetic_order": "antiferromagnetic"}, "notes_on_the_results": {"notes": ["At Ru the asymmetry is so near 1 that the quadrupole coupling and Vzz have no sign.", "At Ru the calculation gives a contact hyperfine field of size 50.1 T.", "By Löwdin's projections, Ru's d orbitals hold 5.95 electrons, and dxy + dx²−y² − (dxz + dyz)/2 − dz² is 0.00, with z along the axis of Vzz. These counts move charge from anions to cations, so they compare only between sites with like neighbours, and to about 0.03 electron. A positive imbalance makes Vzz more positive, but uneven p orbitals, which aren't counted, often outweigh it.", "The remaining notes are on the crystal's structure and ground state.", "Without a U, the gap in r²SCAN of a compound with moments on an open d shell can be several times too narrow.", "The ground state leaves out spin–orbit coupling, which is strong on Ru, and can change or remove the moments, and with them the order and any gap."]}, "run_times": {"this_property": ["r²SCAN single point with electric field gradients (20 atoms, 160 k-points, spin-polarised): 43 s on 16 vCPUs (Intel Xeon).", "r²SCAN single point (20 atoms, 160 k-points, spin-polarised): 1.8 min on 16 vCPUs (Intel Xeon).", "Together these used 40 vCPU-minutes."]}}